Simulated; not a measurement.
{"property": "capture of carriers at a defect's level", "host": "monoclinic HfO₂", "formula": "HfO2", "space_group": "P2_1/c", "defect": "S on a site of O next to an interstitial H", "symbol": "S_O–H_i", "level": "(+3/+2)", "lies_on": "site 2 of O's 2 kinds (3 Hf at a mean 2.08 Å in the crystal)", "series": ["Capture at the levels of S_O–H_i in monoclinic HfO₂", "Capture at the (+3/+2) level of S_O in monoclinic HfO₂, alone and with a neighbouring defect", "Capture at the (+3/+2) level of H_i in monoclinic HfO₂, alone and with a neighbouring defect"], "method": "Every value is calculated by DFT, and not measured, in our plane-wave PAW DFT code. Each is under its method's name: the screened hybrid HSE06; DD-r²SCAN, which is r²SCAN with a share of 1/ε∞ = 0.22 of unscreened exact exchange; the middle-range hybrid HISS; or plain r²SCAN, whose gap is too narrow. The cell has 144 sites, on r²SCAN's lattice, with one mean-value k-point and smooth cutoffs centred on 510 eV (HSE06 and HISS) and 540 eV (DD-r²SCAN and r²SCAN). Each charge's start came from a search of many sites, shapes and spins in r²SCAN and HSE06, on an earlier build. HSE06 relaxed those starts. To find two states that a downhill path joins, one charge's structure is then given the other charge and relaxed. Each method relaxed both states at those spins, and followed each along the line through the minima, with closed shells kept unpolarised. Lower electronic states were searched for at both minima's structures, and not at the other points. The points take a looser SCF tolerance than the default, which moved a test's energy by under 0.2 meV. Where the carrier leaves its orbital on the defect, the difference of the two curves is extended as a straight line. Levels have Kumagai and Oba's correction (Phys. Rev. B 89, 195205), and count from that method's own band edges. The ions beyond the cell are added, as a second vibration that a point charge displaces, to the relaxation energies, Huang–Rhys factors, light, barriers and cross-sections. Cross-sections follow Alkauskas, Yan and Van de Walle (Phys. Rev. B 90, 075202), on each method's anharmonic curves. All take HSE06's electron–phonon coupling with the bands within 26 meV of the edge, uncorrected for the cell's charge, and a point charge's Sommerfeld factor at HSE06's harmonic mean mass. That analysis is by our own code. There is no spin–orbit coupling, dispersion term, vibrational entropy or narrowing of the gap by vibrations.", "lab_check": {"result": "This kind missed most of the marks that were set before it was compared with measurements. Only its levels passed. The figures are HSE06's, mostly for Si, Ge and GaN, and no gate oxide or silicon nitride was checked.", "levels": "Passed in HSE06 and DD-r²SCAN, and missed in the other two. 55 of 57 were found, and missed by 0.13 eV on average (10% of the gap), and by up to 0.67. DD-r²SCAN's missed by 0.13, HISS's by 0.18 and r²SCAN's by 0.28. Differences within a host missed by 0.14 eV, which is 90% of their mean size, though those over 0.2 eV had the right sign in 93% of pairs. The only three in oxides (Ga₂O₃ and ZnO) were all about 0.4 eV too shallow (34 to 71% of their depth). HSE06's gaps of GaN and AlN are 8% too narrow, and the other hybrids' 5 to 16% too wide. Oxides' gaps may be further off.", "relaxation_energies": "Missed. 20 were too large by 0.17 eV on average (53% of the measured mean), as an offset and not a factor, and the other hybrids' were larger still. In GaN about 0.07 eV of that comes from how the measured ones are defined. Changes within a host were good to 28%, and those over 0.1 eV had the right sign in 96% of pairs. Ten phonon energies were 37% too low, largely as they leave out the ions beyond the cell.", "light": "Missed. All 16 energies were too low, by 0.45 eV on average (17%; DD-r²SCAN's missed by 12% and HISS's by 11%) and by up to 1.3 in ZnO, though changes over 0.2 eV within a host all had the right sign. Ten widths in GaN were within 11% on average, but their order was unreliable.", "cross_sections": "Missed badly. 30 of 44 got a value. The 16 that release under three times their relaxation energy were off by a median factor of 10, and by up to 10⁵. The other 14 were off by a median factor of about 6,000, and by up to 10¹⁰ or more, nearly all too low, as were all 7 at attractive centres.", "barriers": "Missed. The cross-sections' own had a value for only 11, which missed by 0.02 eV on average, or as much as their size. Of the 16 classical barriers on the curves, 8 were under 0.1 eV, and the rest were 0.12 to 2.3 eV. So a high barrier or a small cross-section here doesn't show that the real capture is slow."}, "known_error": "A random sample, of 69 levels of 25 defects, was repeated in HSE06 in a cell about twice as large, at one k-point. In gaps over 2 eV the levels moved by 0.3% of the gap on average, the relaxation energies by 1.5% of their mean and the barriers by 5% of theirs. In narrower gaps those were 1.3%, 7% and 27%, the last mostly in a few cases. Cross-sections typically moved under twofold, but at worst by over 10⁵ (in Ge). By the later, fuller set of those repeats, about one in nine distances between the minima, and one in seven Huang–Rhys factors, moved by 10% or more. Searching 26 crossings in all coordinates changed their barriers by about 20% of their mean, and lowered 5 by over 0.1 eV. In a small cell, VASP's HSE06 repeated 172 sums of the two relaxation energies to 0.3% of their mean in the wider gaps, and to 0.5% in the narrower. In one more it ended in another electronic state, and was 55% higher. A barrier that rests on an extended curve is rough. Searching 61 defects again, with three times the random moves, found a lower state at 7 of their 183 stable charges (4%).", "definitions": "Q is the mass-weighted distance along the straight line from the higher charge's minimum (x = 0) to the lower's (x = 1). A charge's relaxation energy is its energy at the other's structure above its own minimum. Its phonon energy is from the cell's curvature along Q about that minimum, and its Huang–Rhys factor counts the phonons in its relaxation. A barrier on the curves is the least classical energy at which the two states meet, with the carrier at its band's edge. Tunnelling or a crossing off the line can make a real activation energy far lower, and a repulsive centre's field adds to it. Marcus's is (released − λ)²/4λ, for the mean relaxation energy λ, where the two are within twofold. A capture is inverted if it releases more than the final charge's relaxation energy. Light's energies are vertical ones, between the level and that band's edge. They're given where they lie in the gap and both charges keep the carrier on the defect, and don't show that it glows. A width is at half height, for a Gaussian. It takes one vibration along the line for all those in the cell, and so is narrower than they would give wherever soft and stiff ones both take part. A cross-section is for direct capture by many phonons alone, into one final structure, and is the coefficient over √(3kT/m), with the density-of-states mass. It leaves out capture through excited or hydrogen-like states, other vibrations, Auger capture and light, so a real one can be far larger. The carrier is taken to be in its band, though many oxides trap holes by themselves. A host's atom between the sites, with an empty site beside it, has sometimes just swung aside by about 1 Å, with its bonds whole. A small v is a vacancy.", "notes_with_values_in_HSE06_unless_they_name_another_method": ["In this host HSE06 traps a hole with no defect, about 0.11 eV from its band's edge. So a defect binds one only by as much as its level is deeper than that.", "Some of these results are doubtful; see the notes after them."], "band_gap_eV": {"HSE06": 5.72, "DD-r²SCAN": 6.58, "HISS": 6.58, "r²SCAN": 4.59}, "level_above_valence_band_eV": {"HSE06": 2.33, "DD-r²SCAN": 2.68, "HISS": 2.95, "r²SCAN": 1.39}, "distance_between_the_minima_u½Å": {"HSE06": 3.93, "DD-r²SCAN": 3.93, "HISS": 3.93, "r²SCAN": 4.15}, "longest_move_of_an_atom_Å": {"HSE06": 0.45, "DD-r²SCAN": 0.46, "HISS": 0.45, "r²SCAN": 0.48}, "part_of_each_relaxation_energy_from_ions_beyond_the_cell_eV": 0.28, "states": [{"charge": 3, "net_spin_μB": 0, "structure_in_HSE06": "One S lies between the sites, with 1 O at 1.68 Å and 3 Hf at 2.50 to 2.69 Å. One H lies between the sites, with 1 O at 0.97 Å. A 3-fold site of O is empty, 1.25 Å from the S and 3.81 Å from the H. Those two atoms are 3.54 Å apart.", "relaxation_energy_eV": {"HSE06": 2.44, "DD-r²SCAN": 2.52, "HISS": 2.77, "r²SCAN": 2.0}, "phonon_energy_meV": {"HSE06": 56, "DD-r²SCAN": 56, "HISS": 58, "r²SCAN": 52}, "Huang_Rhys_factor": {"HSE06": 42.0, "DD-r²SCAN": 43.0, "HISS": 46.0, "r²SCAN": 36.0}}, {"charge": 2, "net_spin_μB": 1, "structure_in_HSE06": "One S lies between the sites, with 8 O at 2.35 to 2.96 Å and 4 Hf at 2.44 to 2.88 Å. One H lies between the sites, with 1 O at 0.97 Å. A 3-fold site of O is empty, 1.01 Å from the S and 3.88 Å from the H. Those two atoms are 3.52 Å apart. Only an atom's twelve nearest neighbours are counted, and others may be as near as the last.", "relaxation_energy_eV": {"HSE06": 2.28, "DD-r²SCAN": 2.39, "HISS": 2.44, "r²SCAN": 2.26}, "phonon_energy_meV": {"HSE06": 29, "DD-r²SCAN": 30, "HISS": 30, "r²SCAN": 27}, "Huang_Rhys_factor": {"HSE06": 72.0, "DD-r²SCAN": 75.0, "HISS": 75.0, "r²SCAN": 77.0}}], "electron_capture": {"reaction": "S_O–H_i(+3) + e⁻ → S_O–H_i(+2)", "centre": "attractive", "energy_released_eV": {"HSE06": 3.39, "DD-r²SCAN": 3.9, "HISS": 3.62, "r²SCAN": 3.2}, "barrier_rests_on_an_extended_curve_in": "HSE06, DD-r²SCAN, HISS and r²SCAN", "barrier_on_the_curves_eV": {"HSE06": "0.2 to 0.4, by where the extension begins", "DD-r²SCAN": "0.4 to 0.8, by where the extension begins", "HISS": "0.2 to 0.5, by where the extension begins"}, "Marcus's_barrier_eV": {"HSE06": 0.11, "DD-r²SCAN": 0.21, "HISS": 0.1, "r²SCAN": 0.13}, "emitted_light_eV": {"HSE06": 1.1, "DD-r²SCAN": 1.51, "HISS": 1.18, "r²SCAN": 0.94}, "its_width_at_0_K_eV": {"HSE06": 0.59, "DD-r²SCAN": 0.62, "HISS": 0.61, "r²SCAN": 0.59}, "absorbed_light_that_frees_the_carrier_eV": {"DD-r²SCAN": 6.42, "HISS": 6.4}, "doubts_on_the_cross_section": "An attractive centre often captures much faster through its hydrogen-like states.", "direct_multiphonon_cross_section_at_300_K_cm²": {"r²SCAN": 4.3e-16}, "in_HSE06": {"coupling_eV_per_u½Å": 0.0066, "coupling_taken_at": "S_O–H_i(+2)", "Sommerfeld_factor_at_300_K": 31.0}}, "hole_capture": {"reaction": "S_O–H_i(+2) + h⁺ → S_O–H_i(+3)", "centre": "repulsive", "energy_released_eV": {"HSE06": 2.33, "DD-r²SCAN": 2.68, "HISS": 2.95, "r²SCAN": 1.39}, "barrier_on_the_curves_eV": {"HSE06": 0.0, "DD-r²SCAN": 0.0, "HISS": 0.0}, "Marcus's_barrier_eV": {"HSE06": 0.0, "DD-r²SCAN": 0.0, "HISS": 0.01, "r²SCAN": 0.06}, "emitted_light_eV": {"DD-r²SCAN": 0.16, "HISS": 0.18}, "absorbed_light_that_frees_the_carrier_eV": {"HSE06": 4.62, "DD-r²SCAN": 5.07, "HISS": 5.39, "r²SCAN": 3.65}, "doubts_on_the_cross_section": "The coupling along the line is very weak, as it is where symmetry forbids it, so other vibrations, or a band just past the edge, may carry the capture. A point charge overstates the repulsion of so heavy or weakly screened a carrier.", "direct_multiphonon_cross_section_at_300_K_cm²": {"HSE06": 9.2e-22, "DD-r²SCAN": 9.4e-22, "HISS": 8.4e-22, "r²SCAN": 3.2e-23}, "its_range_among_the_hybrids_in_decades": 0.0, "in_HSE06": {"coupling_eV_per_u½Å": 0.0017, "coupling_taken_at": "S_O–H_i(+3)", "Sommerfeld_factor_at_300_K": 6.9e-06, "coefficient_at_300_K_cm³_per_s": 6.1e-15, "cross_section_cm²": {"150 K": 3e-23, "450 K": 4.2e-21}, "its_activation_energy_near_300_K_eV": 0.11}}, "agreement_between_methods": {"the_level_lies": {"in the gap's lower half": "HSE06, DD-r²SCAN, HISS and r²SCAN"}, "the_electron's_capture_is": {"inverted": "HSE06, DD-r²SCAN, HISS and r²SCAN"}, "the_hole's_capture_is": {"not inverted": "HSE06 and r²SCAN", "inverted": "DD-r²SCAN and HISS"}, "range_of_λ_among_the_hybrids_as_percent_of_its_mean": 10}, "atoms_in_HSE06": {"orbital_that_takes_the_carrier": "By Löwdin's projections at x = 0.5 and one k-point, which can make like atoms differ, it has 46% on S1 (mostly p) and 27% on O2 (mostly p), and 2% on the half of the atoms that is furthest from the defect.", "bonds_and_near_distances_that_change_most_Å_from_+3_to_+2": ["O2–S1 1.676 → 2.346", "Hf1–S1 3.237 → 2.880", "Hf7–S1 3.368 → 3.542", "Hf8–S1 3.393 → 3.261", "Hf6–O2 2.233 → 2.102", "Hf6–S1 2.687 → 2.811"], "columns": "atom | place at x = 0, in Å from the defect's middle | move to x = 1, in Å | moments at x = 0 and 1, in μB | Bader charges likewise", "nearest_atoms": ["S1 | -0.46 0.93 0.67 | -0.06 -0.06 -0.31 | 0.00 0.47 | -0.07 -0.78", "H1 | 0.75 -2.29 -0.17 | 0.05 -0.06 0.01 | 0.00 0.00 | 0.60 0.60", "O1 | 0.45 -1.50 0.30 | 0.03 -0.05 -0.02 | 0.00 0.01 | -1.33 -1.33", "O2 | -0.54 2.03 1.93 | -0.23 0.30 0.25 | 0.00 0.29 | -1.26 -1.21", "O3 | -0.28 -3.80 -0.50 | -0.01 -0.03 0.01 | 0.00 0.00 | -1.36 -1.37", "O4 | 2.10 -3.44 1.20 | 0.01 -0.01 0.00 | 0.00 0.00 | -1.41 -1.41", "Hf1 | -1.07 0.65 -2.50 | 0.02 0.01 0.04 | 0.00 0.04 | 2.75 2.74", "Hf2 | -1.61 3.10 0.20 | 0.00 -0.02 0.07 | 0.00 0.02 | 2.69 2.69", "Hf3 | 1.78 0.29 -0.25 | -0.02 -0.01 -0.01 | 0.00 0.02 | 2.69 2.68", "Hf4 | -1.59 -2.37 0.22 | 0.01 0.00 -0.01 | 0.00 0.00 | 2.77 2.77", "O5 | -2.43 1.87 -1.40 | -0.05 0.00 -0.01 | 0.00 0.01 | -1.42 -1.41", "O6 | 2.50 -3.34 -1.41 | 0.00 -0.01 0.00 | 0.00 0.00 | -1.41 -1.41", "O7 | 0.70 -0.25 -1.98 | 0.04 -0.04 -0.08 | 0.00 0.03 | -1.37 -1.36", "Hf5 | 1.02 -1.93 2.43 | 0.01 0.00 0.00 | 0.00 0.00 | 2.78 2.77", "Hf6 | -1.98 0.60 2.87 | 0.07 0.08 -0.06 | 0.00 0.00 | 2.76 2.77", "O8 | -2.05 -0.81 -1.16 | -0.04 -0.05 -0.05 | 0.00 0.04 | -1.40 -1.40", "Hf7 | 1.13 3.36 2.37 | -0.09 -0.03 0.01 | 0.00 0.01 | 2.77 2.78", "Hf8 | -3.68 0.28 -0.19 | 0.00 0.01 -0.02 | 0.00 0.00 | 2.78 2.78"]}, "curves_in_HSE06": {"columns": "x | Q in u½Å | the cell's energy in eV above its own minimum, of S_O–H_i(+3) | of S_O–H_i(+2). Brackets mark a point that the curve leaves out, as one charge's electrons are changing their state there or before it, and a dash one that wasn't obtained.", "points": ["-0.51 | -2.02 | 2.665 | –", "-0.41 | -1.60 | 1.450 | –", "-0.29 | -1.14 | 0.632 | (3.442)", "-0.19 | -0.77 | 0.256 | (2.887)", "0.00 | 0.00 | 0.000 | 2.000", "0.25 | 0.98 | 0.263 | 1.100", "0.50 | 1.97 | 0.832 | 0.460", "0.75 | 2.95 | 1.497 | 0.106", "1.00 | 3.93 | 2.151 | 0.000", "1.28 | 5.04 | 2.819 | 0.112", "1.66 | 6.54 | (3.605) | 0.566", "2.07 | 8.14 | (4.502) | 1.427", "2.43 | 9.58 | – | 2.667"]}, "host_crystal": {"primitive_cell_Å": ["5.1136 0.0000 -0.0068", "0.0000 5.1816 0.0000", "-0.8647 0.0000 5.2237"], "supercell_matrix": [[-1, 2, -1], [1, 2, 1], [2, -1, -1]], "nearest_image_Å": 12.4, "means_over_directions_in_r²SCAN": {"optical_permittivity": 4.55, "static_permittivity": 17.6, "mean_longitudinal_optical_phonon_meV": 83}, "masses_of_one_band_and_valley_in_HSE06": {"electron": {"density_of_states": 1.6, "harmonic_mean": 1.3}, "hole": {"density_of_states": 3.1, "harmonic_mean": 2.7}}}, "notes_on_the_results": {"notes_with_values_in_HSE06_unless_they_name_another_method": ["In S_O–H_i(+3), S has left its site.", "At the other charge's structure S_O–H_i(+3) has a lower electronic state than the one whose values are given: by 0.08 eV in DD-r²SCAN (net spin 0 μB) and 0.07 eV in HISS (net spin 0 μB).", "In S_O–H_i(+2), S has left its site.", "S_O–H_i(+2) is never the lowest charge (a negative U), by at least 0.48 eV: +3 and +1 are equal at 1.85 eV from the valence band's edge.", "In HSE06, DD-r²SCAN and HISS the range of the electron's barrier includes an extension from a point at which two orbitals seem to mix, which tends to be too high."]}, "run_times": ["HSE06 relaxation and search for lower electronic states in our DFT code, 3 runs (145 atoms): 31 to 62 s each on one H100.", "HSE06 in our DFT code: both charges' relaxations, the points of both curves, and the searches for lower electronic states (145 atoms): 255 s on one H100.", "HSE06 relaxation of the perfect supercell, and band edges in the primitive cell, in our DFT code (144 atoms): 19 s on one H200.", "HSE06 electron–phonon couplings with the band edges in our DFT code (145 atoms): 195 s on one H100.", "DD-r²SCAN in our DFT code: both charges' relaxations, the points of both curves, and the searches for lower electronic states (145 atoms): 307 s on one H100.", "DD-r²SCAN relaxation of the perfect supercell, and band edges in the primitive cell, in our DFT code (144 atoms): 17 s on one H200.", "HISS in our DFT code: both charges' relaxations, the points of both curves, and the searches for lower electronic states (145 atoms): 315 s on one H100.", "HISS relaxation of the perfect supercell, and band edges in the primitive cell, in our DFT code (144 atoms): 49 s on one H200.", "r²SCAN in our DFT code: both charges' relaxations, the points of both curves, and the searches for lower electronic states (145 atoms): 1,738 s on 32 vCPUs (AMD EPYC 9755).", "r²SCAN relaxation of the perfect supercell, and band edges in the primitive cell, in our DFT code (144 atoms): 20 s on 32 vCPUs (AMD EPYC)."]}